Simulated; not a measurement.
{"formula": "Ba4Au9Al13", "space_group": "P-6m2", "property": "optical response and colour of a metal", "method": {"name": "r²SCAN", "program": "dft", "known_error": "In our tests on 21 metals, its reflectance near 633 nm missed the measured one by 4 percentage points in the median, but by 19 to 28 in copper, TiN and AuAl₂, and in an earlier test by 38 in VN."}, "notes": ["The spectrum is that of independent particles, without local fields or spin–orbit coupling. The free electrons' damping isn't calculated, but taken as 0.1 eV. The transitions between bands are smeared by 0.1 eV, and their lifetimes, which would smooth peaks and dips, are left out.", "A reflectance is a flat surface's at normal incidence, and the colour is that of its mirror reflection in daylight. They and ε are means over polarisations. The film is free-standing and has that mean ε, and the sunlight is AM1.5G. The sphere is far smaller than the wavelength, and a value for a range is a mean over photon energy.", "r²SCAN puts the filled d bands of Au too high, so any transitions from them begin too low, in a true metal by some tenths of an eV.", "The lowest plasmon is taken as the first energy at which ε₁ rises through zero with an ε₂ under 2, or under 5 if that zero is sharp. The strongest peak of energy loss can lie far higher. Over 8 eV ε₁ often grazes zero, so the plasmon can be many eV wide, and another zero could have counted. Its energy hasn't been tested against measurement."], "values": {"unscreened_plasma_energy_of_free_electrons_eV": 3.73, "least_unscreened_plasma_energy_over_polarisations_eV": 2.55, "polarisation_of_plasmon_and_onset": "along c", "lowest_plasmon_eV": 12.21, "interband_onset_eV": null, "reflectance_percent": {"450 nm": 50, "550 nm": 54, "633 nm": 62, "650 nm": 63}, "permittivity_at_633_nm": {"ε1": -8.1, "ε2": 14}, "interband_ε2": {"0.5 eV": 103, "0.75 eV": 58, "1 eV": 34, "1.25 eV": 26, "1.5 eV": 22, "2 eV": 14, "3 eV": 11, "5 eV": 4.8}, "plasmonic_quality_−ε1/ε2_at_633_nm": 0.57, "colour_CIELAB": {"L*": 79, "a*": 3, "b*": 5, "C*": 6}, "sunlight_absorbed_by_an_opaque_piece_percent": 36, "daylight_through_a_10_nm_film_percent": 32, "width_of_hyperbolic_range_eV": 0.0, "absorption_of_a_small_sphere_in_water_um2_per_um3": {"400 to 700 nm": 21, "700 to 1350 nm": 4.9}, "mean_interband_ε2_from_800_to_2500_nm": 43}, "structure": {"cell": {"a": 11.964, "c": 4.393}, "sites": [["Ba", "1a", 0, 0, 0], ["Ba", "3k", 0.463, 0.537, 0.5], ["Au", "3j", 0.2042, 0.7958, 0], ["Au", "3j", 0.5839, 0.4161, 0], ["Au", "3k", 0.8701, 0.1299, 0.5], ["Al", "1c", "1/3", "2/3", 0], ["Al", "3k", 0.1332, 0.8668, 0.5], ["Al", "3k", 0.7459, 0.2541, 0.5], ["Al", "6l", 0.3236, 0.0468, 0]], "relaxed_in": "r²SCAN", "starting_structure": "a guess, made by putting other elements into a known structure and scaling its cell"}, "ground_state": {"method": "r²SCAN", "program": "dft", "energy_above_hull_meV_per_atom": 19, "magnetic_order": "none"}, "notes_on_the_results": {"notes": ["The free electrons' plasma energy is 3.73 eV (2.6 across c and 5.3 along c). The plasmon is given for light polarised along c, where the crystal conducts best. With the transitions between bands, the lowest plasmon lies at 12.21 eV, where that polarisation's ε₁ rises through zero and ε₂, with the free electrons' part, is 1.3.", "For light polarised along c, the ε₂ of the transitions between bands is already over 1 at 0.3 eV, the lowest energy that is looked at, so no onset is given. A clear window, in which it stays under 1 just above the plasmon, is looked for only where the plasmon lies under 5 eV.", "At 633 nm, depending on the polarisation, it reflects 63% across c and 60% along c, a contrast of 3 points.", "The absorption of a small sphere of it in water has no strong, clear peak between 0.5 and 5 eV, but rises to 109 μm² per μm³ by 5 eV. The sphere's plasmon needs ε₁ near −3.5 and a small ε₂.", "From 3.26 eV to 3.34 eV, ε₁ is negative for one polarisation and positive for another. But to count as hyperbolic it has to be larger in size than ε₂ in both, and no such range is 0.05 eV wide. Within that stretch it comes nearest at 3.32 eV, where ε is 0.17 + 12i across c and −3.9 + 9.4i along c."]}, "run_times": {"this_property": ["r²SCAN single point with independent-particle optics (26 atoms, 160 k-points, 305 bands, k·p interpolation between the k-points): 2.1 min on 16 vCPUs (Intel Xeon)."]}}